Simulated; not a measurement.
{"formula": "Mg5Zn3", "space_group": "C2/m", "property": "Bader charges", "method": {"name": "r²SCAN, with Bader's analysis of the density", "program": "our DFT code", "known_error": "In our tests on over 100 crystals, our DFT code's and VASP's mean charges of an element differed by 0.01 e in the median, and by about 0.3 e at most, in perchlorates, where our DFT code's match a calculation with all the electrons."}, "notes": ["Sites are numbered by element in the order of the structure's list, and are given only where an element's atoms differ by 0.05 e or more.", "A Bader charge is not an oxidation state: in a salt it's usually smaller, and in an alloy it also counts how the atoms share the space.", "Our own script averages the atoms' charges, and gives any maximum of the density on a bond between two like atoms of a non-metal or metalloid to those atoms.", "Electrons between the atoms, as in an electride, count as an atom's unless the density has a maximum there."], "caution": "The crystal's structure or ground state is in some doubt; see the notes after the results.", "values": {"mean_charges_e": {"Mg": 1.42, "Zn": -2.37}, "charges_of_unlike_sites_e": {"Mg1": 1.35, "Mg2": 1.44, "Mg3": 1.44, "Zn1": -1.95, "Zn2": -2.57, "Zn3": -2.58}, "mean_basin_volumes_Å3": {"Mg": 7.8, "Zn": 37.6}}, "structure": {"cell": {"a": 5.352, "b": 15.025, "c": 7.967, "beta": 108.67}, "sites": [["Mg", "4i", 0.25, 0, 0.4996], ["Mg", "8j", 0.1043, 0.3203, 0.7017], ["Mg", "8j", 0.1778, 0.1008, 0.8588], ["Zn", "4g", 0, 0.2505, 0], ["Zn", "4h", 0, 0.1639, 0.5], ["Zn", "4i", 0.3442, 0, 0.1724]], "relaxed_in": "r²SCAN", "starting_structure": "a calculated one from the Alexandria database"}, "ground_state": {"method": "r²SCAN", "program": "our DFT code", "energy_above_hull_meV_per_atom": 45, "magnetic_order": "none"}, "notes_on_the_results": {"notes": ["The remaining notes are on the crystal's structure and ground state.", "Another structure of this formula, one built by analogy with a form of Mg₅Hg₃, in space group P6_3/mcm, lies 13 meV per atom below the crystal."]}, "run_times": {"this_property": ["Our DFT code, r²SCAN single point with Bader charges (16 atoms, 324 k-points): 32 s on 16 vCPUs (Intel Xeon)."]}}